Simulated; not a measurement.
{"formula": "Ir3Si4", "space_group": "Pnma", "property": "dilute substitutional solute", "of": {"solute": "Sb"}, "method": {"name": "r²SCAN supercell, relaxed in a fixed cell and corrected for its strain", "program": "dft", "known_error": "In pure non-magnetic metals, plain r²SCAN missed 22 measured heats of solution by 0.13 eV on average and up to 0.5, 32 changes of volume by 0.6 Å³ and up to 3.8, with transition metals' the worst, and 18 bindings with a vacancy by 0.07 eV and up to 0.2, and all three heats at saturation were 0.3 to 0.7 eV too high; no compound was checked."}, "notes": ["One atom of Sb took the place of one of Si or Ir in a supercell of 112 atoms that repeats every 9.4 Å, and the atoms were relaxed in the fixed cell. Each of seven unlike sites was calculated.", "An element's sites are numbered in the order in which the structure lists them.", "The values leave out spin–orbit coupling."], "values": {"replaces": "Si", "site": ["Si", "4c", 0.4092, 0.25, 0.4226], "heat_of_solution_from_its_element_eV": 1.18, "chemical_potential_of_the_replaced_atom_for_that_heat_from_its_element_eV": -0.45, "heat_of_solution_at_saturation_eV": 1.36, "change_of_volume_Å3_per_solute_atom": 9.6}, "structure": {"cell": {"a": 18.9, "b": 3.7, "c": 5.809}, "sites": [["Ir", "4c", 0.0314, 0.25, 0.1964], ["Ir", "4c", 0.1763, 0.25, 0.0012], ["Ir", "4c", 0.3262, 0.25, 0.107], ["Si", "4c", 0.1436, 0.25, 0.3884], ["Si", "4c", 0.27, 0.25, 0.7175], ["Si", "4c", 0.4092, 0.25, 0.4226], ["Si", "4c", 0.4503, 0.25, 0.9738]], "relaxed_in": "r²SCAN", "starting_structure": "a calculated one from the Materials Project"}, "ground_state": {"method": "r²SCAN", "program": "dft", "energy_above_hull_meV_per_atom": 0, "magnetic_order": "none"}, "notes_on_the_results": {"notes": ["Its heat of solution on Si3 is 1.18 eV, counted from rhombohedral Sb (space group R-3m). That is for the growth of the host that favours the solute most, with a chemical potential, counted from the element at 0 K, of −0.45 eV for Si, in equilibrium with solid Ir₄Si₅ from the Materials Project. The heat would be 1.64 eV on Si2, 1.89 eV on Si4, 2.87 eV on Si1, 4.52 eV on Ir1, 4.92 eV on Ir2 and 5.10 eV on Ir3, in the growth that favours each. So those differences needn't be site preferences. The Sb prefers the site of Si3 to that of Ir1 by 3.43 eV where the host is grown poorest in Si, and the site of Si3 to that of Ir1 by 3.28 eV where it is poorest in Ir. At saturation the heat on Si3 is 1.36 eV, with chemical potentials, counted from the elements at 0 K, of −0.19 eV for Sb and −0.45 eV for Si, in equilibrium with solid Ir₄Si₅ from the Materials Project and solid IrSb₃ from the Materials Project. The higher the heat at saturation, the less dissolves.", "With the Sb on Si3, relaxing moves the nearest atoms: 6 Ir by 0.11 Å outwards on average; 1 Si by 0.13 Å outwards. The Sb ends 0.08 Å off the site, and as nearest neighbours has 6 Ir at 2.54 to 2.73 Å and 1 Si at 2.90 Å. By the cell's stress and the host's bulk modulus, each atom of Sb would swell the crystal by 9.6 Å³, or 66% of a mean atom's volume. For the fixed cell's strain, 0.03 eV has been taken off its energy there. For a large misfit, larger cells changed the heats by up to 0.2 eV in our three tests, and may change them by more. This state has no moments, and no run started with one on the solute.", "On Si2 the Sb would change the volume by +9.1 Å³, and has 6 Ir at 2.55 to 2.70 Å and 3 Si at 2.78 to 3.02 Å. On Si4 it would change the volume by +7.4 Å³, and has 4 Ir at 2.59 Å and 5 Si at 2.73 to 2.86 Å. On Si1 it would change the volume by +9.4 Å³, and has 4 Ir at 2.45 to 2.53 Å and 4 Si at 2.71 to 2.79 Å. On Ir1 it would change the volume by +13.7 Å³, and has 7 Si at 2.51 to 3.04 Å.", "No site between the atoms was calculated. Each cell was relaxed again after the Sb had been pushed 0.3 Å off its place, so that no symmetry could hold it. That gained no more than 0.02 eV. A lower form may still have been missed. Zero-point motion and the entropy of vibrations are left out."]}, "run_times": {"this_property": ["Choice of a supercell, 2 runs: 2 to 3 s each on 16 vCPUs (AMD EPYC).", "r²SCAN single point (28 atoms, 432 k-points): 32 s on 16 vCPUs (AMD EPYC).", "r²SCAN single point, 16 runs: from 31 s (28 atoms, 432 k-points) to 5.7 min (112 atoms, 108 k-points) on 16 vCPUs (AMD EPYC), summing to 54 min.", "r²SCAN relaxation in a fixed cell, 21 runs (112 atoms, 16 k-points): from 52 s (5 steps) to 4.0 min (10 steps) on 16 vCPUs (AMD EPYC), summing to 44 min.", "Together these used 26 vCPU-hours.", "Its runs, timed or not, include those on the perfect crystal, but not any shared ones behind its elements' energies and its competing phases."]}}